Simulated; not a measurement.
{"formula": "Sr2CaP2", "space_group": "Ibam", "property": "refractive index and optical absorption", "method": {"name": "r²SCAN+rVV10 by independent particles, moved to HSE06's gap, without excitons, local fields, phonons or spin–orbit coupling", "program": "dft", "known_error": "In our tests on 54 crystals with direct gaps over 1.2 eV, it missed the refractive index measured below the gap by 3% on average, while Abbe numbers were about a quarter too high, and absorption near the edge was often only half the measured."}, "notes": ["The onsets share the error of HSE06's gap. In our tests on 150 semiconductors to which it gave 1 to 4 eV, HSE06 missed the measured gap by 0.3 eV on average, and was up to about 1 eV too narrow in ionic ones.", "Coordinates of k are in the reciprocal axes of the conventional cell.", "The remaining notes are on the crystal's structure and ground state.", "The gap in r²SCAN+rVV10 is typically 20 to 30% too narrow, by our tests."], "caution": "Some of these results are doubtful; see the notes after them.", "values": {"refractive_index_at_long_wavelengths": 2.57, "electronic_permittivity": 6.63, "refractive_index_at_589_nm": 3.08, "refractive_index_at_589_nm_by_polarisation": {"along a": 3.04, "along b": 3.05, "along c": 3.14}, "birefringence_at_long_wavelengths": 0.119, "birefringence_at_589_nm": 0.108, "abbe_number": null, "onset_of_direct_absorption_at_1_per_μm_eV": 2.01, "onset_above_band_gap_eV": 0.06, "onset_of_direct_absorption_at_10_per_μm_eV": 2.64, "direct_absorption_at_589_nm_per_μm": 2.1, "efficiency_of_an_ideal_solar_cell_0.5_μm_thick_by_direct_absorption_percent": 21.7}, "structure": {"cell": {"a": 7.665, "b": 11.888, "c": 6.544}, "sites": [["Sr", "8j", 0.1401, 0.3535, 0], ["Ca", "4a", 0, 0, 0.25], ["P", "8j", 0.2471, 0.1105, 0]], "relaxed_in": "r²SCAN+rVV10", "starting_structure": "a calculated one from the Alexandria database"}, "ground_state": {"method": "r²SCAN+rVV10", "program": "dft", "energy_above_hull_meV_per_atom": 49, "magnetic_order": "none"}, "notes_on_the_results": {"notes": ["Every transition is moved up by 0.41 eV, which makes the least direct gap 1.96 eV, as in HSE06. That is also its band gap.", "The transition across r²SCAN+rVV10's least direct gap, at the zone-boundary point k = (0, 1, 0), is allowed: its Kane energy 2|p|²/m is 1.44 eV, as a mean over polarisations (0.00 along a, 0.00 along b and 4.3 along c). Another strong transition lies only 0.14 eV higher, and isn't counted.", "Some polarisation reaches 1 per μm at 1.96 eV, and at 2.48 eV all of them do, a spread of 0.51 eV. By axis, it is first reached at 2.48 eV along a, 2.10 eV along b and 1.96 eV along c.", "Up to 9 eV, the mean ε₂, smoothed by 0.1 eV, has peaks of 9.6 at 3.7 eV and 6.3 at 6.1 eV.", "Light of 589 nm lies above the direct gap, so the index there is the real part of a complex one, which we haven't tested and which can change fast with the wavelength. The mean index rises by 0.3624 from 656 to 486 nm, for an Abbe number of 5.7, which doesn't count, since the crystal absorbs at or near those wavelengths.", "Sunlight (AM1.5G) offers 15.5 mA/cm² above the band gap of 1.96 eV, of which a film 500 nm thick on a mirror, with no reflection at its front, absorbs 14.3. With only the radiative loss of a perfect absorber with that gap, a film's efficiency would be 21.7%."]}, "run_times": {"this_property": ["HSE06 single point with band energies (10 atoms, 32 k-points, bands at 4 k-points): 13 s on 16 vCPUs (AMD EPYC).", "r²SCAN+rVV10 single point with independent-particle optics (10 atoms, 72 k-points, 36-point k-mesh for the optics, 123 bands, k·p interpolation between the k-points): 51 s on 4 vCPUs (AMD EPYC).", "r²SCAN+rVV10 single point with independent-particle optics (10 atoms, 72 k-points, 1 k-point for the optics, 50 empty bands): 23 s on 4 vCPUs (AMD EPYC).", "Together these used 8.4 vCPU-minutes."]}}